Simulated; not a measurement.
{"formula": "MnCr2S4", "space_group": "Fd-3m", "property": "sound speeds, the Debye temperature, and rough estimates of the thermal conductivity", "method": {"name": "Christoffel's equation for sound, starting from the crystal as relaxed in r²SCAN", "program": "dft", "run_in": "r²SCAN", "by_quantity": ["Debye temperature, longitudinal speed of sound, transverse speed of sound: r²SCAN, from the elastic constants"], "in_general": "The elastic constants, from strained cells in the ground state's own method, give the speeds and the Debye temperature. Cahill's model gives the conductivity of a glass, and Slack's formula a rough one for the crystal, with no scattering calculated and the anharmonicity guessed from Poisson's ratio. In our test on 51 measured crystals, with r²SCAN's elastic constants, Slack's was typically off by a factor of 2.6, either way. The ground state's own program gives the stresses. Our own scripts fit the elastic constants to them, and apply the published formulas."}, "structure": {"origin_choice": 2, "cell": {"a": 10.104}, "sites": [["Mn", "8a", 0.125, 0.125, 0.125], ["Cr", "16d", 0.5, 0.5, 0.5], ["S", "32e", 0.2612, 0.2612, 0.2612]], "relaxed_in": "r²SCAN", "starting_structure": "a measured one from the Crystallography Open Database"}, "values": {"longitudinal_sound_speed_of_a_polycrystal_in_km/s": 6.1, "shear_sound_speed_of_a_polycrystal_in_km/s": 3.16, "Debye_mean_of_the_sound_speeds_in_km/s": 3.53, "highest_sound_speed_in_any_direction_in_km/s": 6.34, "lowest_sound_speed_in_any_direction_in_km/s": 2.73, "acoustic_impedance_of_a_polycrystal_in_MRayl": 22.6, "Debye_temperature_from_the_elastic_constants_in_K": 398, "least_lattice_thermal_conductivity_at_300_K_by_Cahill's_model_in_W/(m_K)": 0.87, "lattice_thermal_conductivity_at_300_K_by_Slack's_formula_in_W/(m_K)": 3.4}, "notes_on_the_results": {"notes": ["Sound, from the elastic constants by the DFT code's r²SCAN: in a polycrystal 6.10 km/s lengthwise and 3.16 in shear, from a bulk modulus of 88.2 GPa, a shear modulus of 37.0 GPa and a density of 3.70 g/cm³. Its acoustic impedance is 22.6 MRayl.", "The three waves' speeds in km/s are 5.81, 3.50 and 3.50 along a. Over all directions they range from 2.73 to 6.34.", "Debye temperature: 398 K, from a mean speed of 3.53 km/s, which is over the single crystal's directions and weights the slowest waves most.", "Cahill's model gives 0.87 W/(m K) at 300 K for the conductivity that its lattice would have as a glass, which is roughly the least that it could have.", "Slack's formula gives 3.4 W/(m K) at 300 K, for 14 atoms in the primitive cell and a Grüneisen parameter of 1.88, which is only guessed from Poisson's ratio, 0.32. No scattering of phonons was calculated."]}, "run_times": {"this_calculation": ["r²SCAN relaxation in a fixed cell for the elastic constants, 3 runs (14 atoms, 4×4×4 k-mesh, spin-polarised): from 6 s (1 step) to 21 s (4 steps) on 16 vCPUs (AMD EPYC), summing to 42 s."]}}